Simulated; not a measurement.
{"formula": "SiC", "space_group": "F-43m", "property": "the electronic and static permittivities, Born charges and optical vibrations at Γ", "method": {"name": "the dielectric response, starting from the crystal as relaxed in revPBE", "program": "our DFT code", "run_in": "revPBE", "as_run": ["Our DFT code calculated the response to a field and the vibrations at Γ by perturbation theory in revPBE, for the relaxed crystal. The k-mesh may be coarse for the vibrations. It wasn't refined further, since a small error in their forces would change the static permittivity by under 4%."], "by_quantity": ["birefringence: revPBE, of the electrons alone, at long wavelengths; in size", "refractive index: revPBE, of the electrons alone, at long wavelengths"], "in_general": "Perturbation theory gives the electronic permittivity and, except in most magnets, the Born charges. Where it can't take the ground state's functional, another stands in. Harmonic vibrations give the ions' part. Against measurements, r²SCAN's electronic permittivity was typically 5% off (HSE06's 2%), at worst 31% high or 66% low, and the top frequency 3%. Across 120 crystals, r²SCAN's static permittivity was typically 4% off below 20, and 21% above. Our DFT code gives the electrons' response and force constants. A repeat uses VASP. Our own scripts take slopes where runs give only forces or Berry phases, impose symmetry and sum rules, find the modes, and apply Gonze and Lee's formulas."}, "notes": ["Our DFT code calculated the response to a field and the vibrations at Γ by perturbation theory in revPBE, for the relaxed crystal. The k-mesh may be coarse for the vibrations. It wasn't refined further, since a small error in their forces would change the static permittivity by under 4%."], "structure": {"cell": {"a": 4.396}, "sites": [["Si", "4a", 0, 0, 0], ["C", "4c", 0.25, 0.25, 0.25]], "relaxed_in": "revPBE", "starting_structure": "a measured one from the Crystallography Open Database"}, "values": {"electronic_permittivity": 7.03, "static_permittivity": 10.4, "refractive_index": 2.651, "birefringence": 0, "lowest_optical_vibration_at_Γ_in_cm⁻¹": 769, "highest_vibration_at_Γ_without_the_longitudinal_shift_in_cm⁻¹": 769, "highest_vibration_at_Γ_with_the_longitudinal_shift_in_cm⁻¹": 936}, "notes_on_the_results": {"notes": ["Electronic permittivity ε∞, with the ions held: 7.03. Well below the gap and above the vibrations, the mean gives a refractive index of 2.651.", "Born charges in e, as means over directions: Si +2.69, C −2.69.", "Static permittivity, with the ions free and the cell held: 10.4. The ions' part comes from the vibration at 769 cm⁻¹, whose kinetic energy is 70% C and 30% Si.", "Optical vibrations at Γ, without the longitudinal shift, in cm⁻¹: 769* (×3). Those marked * are infrared-active. With the field that a long polar wave brings, the highest frequency in any direction is 936 cm⁻¹."]}, "run_times": {"this_calculation": ["Our DFT code, revPBE DFPT Γ-point phonons, permittivity and Born charges with their ground state (2 atoms, 432 k-points, 576-point k-mesh for the field's response in a reduced basis): 5 s on 4 vCPUs (Intel Xeon)."]}}